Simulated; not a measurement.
{"formula": "Tl2PuI4Br2", "space_group": "C2/m", "property": "effective masses", "method": {"name": "r²SCAN+rVV10 without spin–orbit coupling or phonons, as the bare bands' conductivity masses, averaged over each edge's carriers at 300 K", "program": "The DFT code and BoltzTraP2 26.3.1", "known_error": "We have no test on magnets or on bands as narrow as its electrons', whose masses depend strongly on the functional, and whose real carriers often hop as small polarons."}, "notes": ["A carrier's mass is the harmonic mean over directions.", "The distance to the next band is the least at one k-point, among the states within 0.1 eV of the edge.", "A density-of-states mass is that of one band with both spins which would hold as many carriers.", "The moments are held in their order, which a real crystal may have lost at 300 K. Another order, even of nearly the same energy, can halve or double a heavy mass.", "In reality an actinide's 5f bands are much changed by spin–orbit coupling and by correlation, which are left out, so the figures for any edge that is made of them are only a rough guide.", "Coordinates of k are in the reciprocal axes of the conventional cell.", "The remaining notes are on the crystal's structure and ground state.", "A partly filled 5f shell has several states in r²SCAN, and a calculation can end in one that is up to 0.1 eV per atom above the lowest, with another gap and another ranking of the magnetic orders.", "r²SCAN puts the filled 5f levels of plutonium too high and the empty ones too low, so the real gap may be much wider than r²SCAN's, as it was by 1.5 to 2 eV in our tests of three dioxides.", "r²SCAN+rVV10 can choose the wrong magnetic order, or give one to a crystal that really has none."], "caution": "Some of these results are doubtful; see the notes after them.", "structure": {"cell": {"a": 13.261, "b": 8.219, "c": 8.061, "beta": 127.19}, "sites": [["Tl", "4i", 0.2436, 0, 0.7394], ["Pu", "2a", 0, 0, 0], ["I", "8j", 0.0474, 0.258, 0.3008], ["Br", "4i", 0.2504, 0, 0.1654]], "relaxed_in": "r²SCAN+rVV10", "starting_structure": "a calculated one from the Alexandria database"}, "values": {"electron_mass_mₑ": 7.5, "electron_masses_by_direction_mₑ": {"at 3° from a": 3.6, "along b": 9.6, "at 3° from the normal to the ab plane": 46}, "electron_density_of_states_mass_mₑ": 5.4, "effective_density_of_conduction_states_at_300_K_per_cm3": 3.1e+20, "conduction_bottom_at": "zone-boundary point k = (1, 0, −0.5)", "distance_to_the_next_conduction_band_of_its_spin_eV": 0.05, "distance_to_the_conduction_bottom_of_the_other_spin_eV": 1.31, "hole_mass_mₑ": 1.1, "hole_masses_by_direction_mₑ": {"along b": 0.4, "at 12° from the normal to the ab plane": 6.8, "at 12° from a": 13}, "hole_density_of_states_mass_mₑ": 2.2, "effective_density_of_valence_states_at_300_K_per_cm3": 8.1e+19, "valence_top_at": "near k = (0.4, 0, 0.33)", "distance_to_the_next_valence_band_of_its_spin_eV": 0.07, "distance_to_the_valence_top_of_the_other_spin_eV": 0.15}, "ground_state": {"method": "r²SCAN+rVV10", "program": "dft", "energy_above_hull_meV_per_atom": 47, "magnetic_order": "ferromagnetic", "kind_of_order_is_decided_in_this_method": false}, "notes_on_the_results": {"notes": ["HSE06 puts the conduction bottom at zone-boundary point k = (0.5, 0.5, 0), so the electrons' masses may differ from these.", "HSE06 puts the valence top at Γ, so the holes' masses may differ from these.", "The gap of these bands, 0.64 eV, is well under HSE06's, 1.38, so their edges may be other states than the real ones, or have other shapes.", "The remaining notes are on the crystal's structure and ground state.", "The ground state's moments on plutonium are the spins alone, without the orbital moments that spin–orbit coupling brings. The real moments on plutonium, and their order, may be quite different, or they may vanish.", "The magnetic order is undecided, since the lowest states are too close to rank with confidence. The spins lie 7.8 Å or more apart and hardly couple, so they would be paramagnetic at all but the lowest temperatures.", "The gap depends on the order: in r²SCAN+rVV10 and on the same k-points, another state, with opposed spins and no net moment, has a gap that is 0.05 eV wider."]}, "run_times": {"this_property": ["r²SCAN+rVV10 single point with band energies, 7 runs (9 atoms, 128 k-points, spin-polarised): from 59 s (bands at 1 k-point) to 2.6 min (bands at 261 k-points) on 16 vCPUs (Intel Xeon), summing to 14 min.", "BoltzTraP2, band interpolation and Boltzmann transport (9 atoms, 11 bands, 809 irreducible k-points): 25 s on 4 vCPUs (Intel Xeon).", "Together these used 3.9 vCPU-hours."]}}